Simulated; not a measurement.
{"formula": "V6ZnAl", "space_group": "Amm2", "property": "Bader charges", "method": {"name": "r²SCAN, with Bader's analysis of the density", "program": "our DFT code", "known_error": "In our tests on over 100 crystals, our DFT code's and VASP's mean charges of an element differed by 0.01 e in the median, and by about 0.3 e at most, in perchlorates, where our DFT code's match a calculation with all the electrons."}, "notes": ["Sites are numbered by element in the order of the structure's list, and are given only where an element's atoms differ by 0.05 e or more.", "A Bader charge is not an oxidation state: in a salt it's usually smaller, and in an alloy it also counts how the atoms share the space.", "Our own script averages the atoms' charges, and gives any maximum of the density on a bond between two like atoms of a non-metal or metalloid to those atoms.", "Electrons between the atoms, as in an electride, count as an atom's unless the density has a maximum there.", "The remaining notes are on the crystal's structure and ground state.", "r²SCAN can give a metal moments that are too large, or that the real one lacks, and can choose the wrong order.", "r²SCAN's large moments on V made several metals' volumes over 5% too large in our tests."], "structure": {"cell": {"a": 4.276, "b": 5.962, "c": 8.775}, "sites": [["V", "2a", 0, 0, 0], ["V", "2b", 0.5, 0, 0.267], ["V", "4d", 0, 0.2608, 0.7492], ["V", "4e", 0.5, 0.2591, 0.5222], ["Zn", "2a", 0, 0, 0.4993], ["Al", "2b", 0.5, 0, 0.7733]], "relaxed_in": "r²SCAN", "starting_structure": "a calculated one from the Alexandria database"}, "values": {"mean_charges_e": {"V": 0.19, "Zn": -0.83, "Al": -0.33}, "charges_of_unlike_sites_e": {"V1": 0.13, "V2": 0.1, "V3": 0.25, "V4": 0.22}, "mean_basin_volumes_Å3": {"V": 13.4, "Zn": 16.1, "Al": 15.2}}, "ground_state": {"method": "r²SCAN", "program": "our DFT code", "energy_above_hull_meV_per_atom": 28, "magnetic_order": "antiferromagnetic"}, "run_times": {"this_property": ["Our DFT code, r²SCAN single point with Bader charges (16 atoms, 384 k-points, spin-polarised): 1.7 min on 16 vCPUs (AMD EPYC)."]}}